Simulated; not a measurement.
{"formula": "LiZnPS4", "space_group": "I-4", "property": "piezoelectric response", "method": {"name": "r²SCAN, from the Berry phases and stresses of strained cells, the Born charges and the vibrations at Γ, at 0 K", "program": "dft", "known_error": "In our tests of r²SCAN on three crystals like wurtzite, d₃₃ was 2 to 20% from the measured one, and a soft crystal's coefficients, or those whose electrons' and atoms' parts largely cancel, can be much further off."}, "notes": ["The coefficients are the independent ones of one domain, in Voigt's notation, with x along a and y in the plane of a and b. e is for a held strain, and d for a free crystal. Both change sign in the inverted crystal.", "The remaining notes are on the crystal's structure and ground state.", "The gap in r²SCAN is typically 20 to 30% too narrow, by our tests."], "caution": "Some of these results are doubtful; see the notes after them.", "structure": {"cell": {"a": 5.772, "c": 8.973}, "sites": [["Li", "2a", 0, 0, 0], ["Zn", "2b", 0, 0, 0.5], ["P", "2c", 0, 0.5, 0.25], ["S", "8g", 0.2095, 0.2764, 0.3659]], "relaxed_in": "r²SCAN", "starting_structure": "a measured one from the Crystallography Open Database"}, "values": {"largest_longitudinal_e_C_per_m2": 0.1, "largest_longitudinal_d_pC_per_N": 3.2, "largest_shear_d_pC_per_N": 14.7, "size_of_hydrostatic_d_pC_per_N": 0.0, "largest_longitudinal_g_mV_m_per_N": 49.0, "largest_thickness_coupling_k2_percent": 0.2, "largest_shear_thickness_coupling_k2_percent": 1.2, "largest_clamped_film_e31f_C_per_m2": 0.22, "largest_harvesting_figure_GPa": 0.75, "e_C_per_m2": {"e14": -0.02, "e15": -0.03, "e31": -0.01, "e36": -0.22}, "d_pC_per_N": {"d14": -0.7, "d15": -1.1, "d31": -1.7, "d36": -14.4}, "elastic_constants_GPa": {"C11": 53.0, "C12": 16.2, "C13": 29.8, "C33": 48.0, "C44": 24.9, "C66": 16.5, "C16": -3.6}}, "ground_state": {"method": "r²SCAN", "program": "dft", "energy_above_hull_meV_per_atom": 0, "magnetic_order": "none"}, "notes_on_the_results": {"notes": ["The longitudinal e is largest in size along (x, y, z) = (0.64, 0.50, 0.58), at −0.10 C/m². Of that, +0.43 comes from the electrons with the atoms held, and −0.53 from the atoms' shifts.", "A plate's most nearly longitudinal thickness vibration has a coupling k² of up to 0.2%, with the plate's normal along (x, y, z) = (0.65, 0.49, 0.59). Along it, the static permittivity with the cell held is 7.3, and the stiffness against stretching is 63 GPa. A shear thickness vibration's k² is up to 1.2%, with the normal along (x, y, z) = (0.11, 0.75, 0.65). Its motion is along (x, y, z) = (0.99, −0.08, −0.11), with an e of 0.12 C/m² in size and a stiffness at zero field of 19.1 GPa. The static permittivity along that normal is 7.3.", "In a film that its substrate holds in the plane, the transverse coefficient e₃₁,f, which is the charge on its faces for a stretch in the plane, is up to 0.22 C/m² in size, with the film's normal along c. With that normal, e₃₁,f is −0.22 C/m² for a stretch along (x, y, z) = (0.72, 0.69, 0.00), against +0.22 for one across that. Of the −0.22, +0.48 comes from the electrons with the atoms held, and −0.70 from the atoms' shifts, to which the vibration at 504 cm⁻¹ (60% P and 40% S, by kinetic energy) gives −0.36. The harvesting figure e₃₁,f²/ε is up to 0.75 GPa, with the normal along c, where the film's relative permittivity is 7.6.", "In size, the largest longitudinal d is 3.2 pC/N, along (x, y, z) = (0.67, 0.47, 0.58). The largest voltage coefficient g of a plate with electrodes on its faces, which is d over the free crystal's permittivity, both along its normal, is 49.0 mV m/N, along (x, y, z) = (0.67, 0.48, 0.56). The largest shear coefficient of any cut is 14.7 pC/N in size, with the field along c, and the shear in the plane normal to the field. The crystal isn't polar, so an equal pressure on all sides gives no polarisation.", "The electrons' and the atoms' parts largely cancel, so e and the figures that follow from it are rough."]}, "run_times": {"this_property": ["r²SCAN DFPT Γ-point phonons, permittivity and Born charges with their ground state (7 atoms, 4×4×4 k-mesh, further k-points of its own for the field's response): 12 s on 16 vCPUs (AMD EPYC).", "r²SCAN single point with Berry-phase polarisation, 5 runs (7 atoms, 5×5×5 k-mesh): 8 to 13 s each on 4 vCPUs (AMD EPYC), summing to 55 s.", "Together these used 6.9 vCPU-minutes."]}}